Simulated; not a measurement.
{"formula": "Ti4Co3Ir", "space_group": "R-3m", "property": "plasma frequency and Fermi velocity", "method": {"name": "r²SCAN", "program": "The DFT code and BoltzTraP2 26.3.1", "known_error": "In our tests on 28 metals, its plasma frequencies missed the measured ones by 13% in the median and were mostly too high, most of all in the magnets Fe and FeSn, at 1.7 and 2.6 times the measured."}, "notes": ["BoltzTraP2 interpolated the bands from 512 irreducible k-points. The sums over the Fermi surface are at 300 K, without spin–orbit coupling. The plasma frequency is Drude's, unscreened. All electrons are taken to have one mean free path λ, which isn't calculated. Correlations that make electrons heavier are left out.", "These are the figures of the magnetic order that is given, and can change much with that order.", "The remaining notes are on the crystal's structure and ground state.", "r²SCAN can give a metal moments that are too large, or that the real one lacks, and can choose the wrong order."], "structure": {"cell": {"a": 4.272, "c": 20.971}, "sites": [["Ti", "6c", 0, 0, 0.1226], ["Ti", "6c", 0, 0, 0.3726], ["Co", "3a", 0, 0, 0], ["Co", "6c", 0, 0, 0.2499], ["Ir", "3b", 0, 0, 0.5]], "relaxed_in": "r²SCAN", "starting_structure": "a calculated one from the Alexandria database"}, "values": {"plasma_frequency_eV": 3.47, "rms_fermi_velocity_1e5_m_per_s": 3.07, "resistivity_times_mean_free_path_1e-16_ohm_m2": 13.8, "lowest_plasma_frequency_eV": 3.43, "highest_plasma_frequency_eV": 3.56, "resistivity_times_mean_free_path_along_best_axis_1e-16_ohm_m2": 13.5, "resistivity_times_mean_free_path_along_worst_axis_1e-16_ohm_m2": 14.0, "spin_polarisation_of_current_percent": 28}, "ground_state": {"method": "r²SCAN", "program": "dft", "energy_above_hull_meV_per_atom": 0, "magnetic_order": "ferromagnetic"}, "notes_on_the_results": {"notes": ["The plasma frequency is 3.43 eV in the ab plane and 3.56 along c, with a root mean square of 3.47.", "The resistivity times λ is 14.0 × 10⁻¹⁶ Ω m² in the ab plane and 13.5 along c, with a harmonic mean of 13.8.", "The mean plasma frequency is 2.77 eV for the majority spin and 2.09 eV for the minority spin, which add in squares. In these sums the two spins have 0.58 and 0.10 states per eV and atom, with root-mean-square velocities of 2.65 and 4.84 × 10⁵ m/s. With one relaxation time, the current's spin polarisation is 28%, in favour of the majority spin."]}, "run_times": {"this_property": ["r²SCAN single point with band energies, 5 runs (8 atoms, 864 k-points, spin-polarised): from 15 s (bands at 98 k-points) to 27 s (bands at 320 k-points) on 16 vCPUs (AMD EPYC), summing to 1.7 min.", "BoltzTraP2, band interpolation and Boltzmann transport, 3 runs (8 atoms, 11 bands): from 6 s (98 irreducible k-points) to 9 s (512 irreducible k-points) on 4 vCPUs (Intel Xeon), summing to 22 s.", "Together these used 28 vCPU-minutes."]}}